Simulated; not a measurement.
{"series": "Ti in elemental metals, on the host's site", "what_changes": "the host", "about": "These values are gathered from the members' own records, and the series may have further members that aren't given here. A pair of members is compared in the methods that have both. The methods disagree on it if two put it in opposite orders, each by more than any stated margin, and it's otherwise too close to tell if one is within that margin. Signs are counted likewise. A percentage is null where the mean size is within the margin. Agreement between methods doesn't show that they're right.", "quantities": [{"quantity": "the solution energy from the guest's element, with the replaced atom going to its own pure element, in eV", "methods_and_checks": [{"for": ["Al", "Cu", "Zr", "Nb", "Mo", "Ru", "Rh", "Ag", "Hf", "Ta", "W", "β-W", "Re", "Os", "Ir", "Au"], "about": "Calculated in the DFT code at 0 K, at r²SCAN's structures, which began from a learned potential's search. The other methods are single points. These solution energies haven't been checked against measurements."}, {"for": ["V", "Co", "fcc Co", "Ni", "Pd", "Pt"], "about": "The other methods are single points. These solution energies haven't been checked against measurements."}], "members": [{"member": "Al", "r²SCAN": -1.14, "PBEsol": -1.03, "RPBE": -0.97, "optB86b-vdW": -1.01}, {"member": "V"}, {"member": "Co"}, {"member": "fcc Co"}, {"member": "Ni"}, {"member": "Cu", "r²SCAN": 0.16, "PBEsol": 0.15, "RPBE": 0.21, "optB86b-vdW": 0.13}, {"member": "Zr", "r²SCAN": 0.21, "PBEsol": 0.19, "RPBE": 0.18, "optB86b-vdW": 0.19}, {"member": "Nb", "r²SCAN": 0.09, "PBEsol": 0.07, "RPBE": 0.09, "optB86b-vdW": 0.07}, {"member": "Mo", "r²SCAN": -0.91, "PBEsol": -0.92, "RPBE": -0.83, "optB86b-vdW": -0.91}, {"member": "Ru", "r²SCAN": -1.18, "PBEsol": -1.06, "RPBE": -1.04, "optB86b-vdW": -1.1}, {"member": "Rh", "r²SCAN": -2.63, "PBEsol": -2.4, "RPBE": -2.36, "optB86b-vdW": -2.45}, {"member": "Pd"}, {"member": "Ag", "r²SCAN": 0.64, "PBEsol": 0.16, "RPBE": 0.67, "optB86b-vdW": 0.44}, {"member": "Hf", "r²SCAN": 0.15, "PBEsol": 0.15, "RPBE": 0.14, "optB86b-vdW": 0.15}, {"member": "Ta", "r²SCAN": 0.22, "PBEsol": 0.19, "RPBE": 0.2, "optB86b-vdW": 0.19}, {"member": "W", "r²SCAN": -0.81, "PBEsol": -0.87, "RPBE": -0.75, "optB86b-vdW": -0.88}, {"member": "β-W", "r²SCAN": -0.45, "PBEsol": -0.44, "RPBE": -0.4, "optB86b-vdW": -0.46}, {"member": "Re", "r²SCAN": 0.25, "PBEsol": 0.27, "RPBE": 0.26, "optB86b-vdW": 0.2}, {"member": "Os", "r²SCAN": -1.18, "PBEsol": -1.05, "RPBE": -1.03, "optB86b-vdW": -1.15}, {"member": "Ir", "r²SCAN": -2.97, "PBEsol": -2.82, "RPBE": -2.73, "optB86b-vdW": -2.84}, {"member": "Pt"}, {"member": "Au", "note": "Its own record lists a doubt.", "r²SCAN": -1.05, "PBEsol": -1.35, "RPBE": -0.93, "optB86b-vdW": -1.17}]}, {"quantity": "the migration barrier of the guest and a vacancy as a pair, along the easiest direction, in eV", "methods_and_checks": [{"for": ["Al", "Cu", "Zr", "Nb", "Mo", "Ru", "Rh", "Ag", "Hf", "Ta", "W", "β-W", "Re", "Os", "Ir", "Au"], "about": "Calculated in the DFT code at 0 K, at r²SCAN's structures, which began from a learned potential's search. The other methods are single points. In metals, solutes' activation energies by vacancies were on average 6% off the measured ones, and their differences 74%. That misses our mark for the differences."}, {"for": ["V", "Co", "fcc Co", "Ni", "Pd", "Pt"], "about": "The other methods are single points. In metals, solutes' activation energies by vacancies were on average 6% off the measured ones, and their differences 74%. That misses our mark for the differences."}], "members": [{"member": "Al", "r²SCAN": 1.7, "PBEsol": 1.55, "RPBE": 1.45, "optB86b-vdW": 1.5}, {"member": "V"}, {"member": "Co"}, {"member": "fcc Co"}, {"member": "Ni"}, {"member": "Cu", "r²SCAN": 0.74, "PBEsol": 0.74, "RPBE": 0.64, "optB86b-vdW": 0.68}, {"member": "Zr", "r²SCAN": 0.82, "PBEsol": 0.82, "RPBE": 0.84, "optB86b-vdW": 0.82}, {"member": "Nb", "r²SCAN": 0.57, "PBEsol": 0.59, "RPBE": 0.56, "optB86b-vdW": 0.57}, {"member": "Mo", "r²SCAN": 1.43, "PBEsol": 1.33, "RPBE": 1.27, "optB86b-vdW": 1.28}, {"member": "Ru", "r²SCAN": 2.28, "PBEsol": 2.34, "RPBE": 2.11, "optB86b-vdW": 2.2}, {"member": "Rh", "r²SCAN": 1.84, "PBEsol": 2.01, "RPBE": 1.69, "optB86b-vdW": 1.83}, {"member": "Pd"}, {"member": "Ag", "r²SCAN": 0.72, "PBEsol": 0.97, "RPBE": 0.78, "optB86b-vdW": 0.89}, {"member": "Hf", "r²SCAN": 0.92, "PBEsol": 0.99, "RPBE": 0.92, "optB86b-vdW": 0.99}, {"member": "Ta", "r²SCAN": 0.8, "PBEsol": 0.82, "RPBE": 0.73, "optB86b-vdW": 0.8}, {"member": "W", "r²SCAN": 1.93, "PBEsol": 1.84, "RPBE": 1.72, "optB86b-vdW": 1.81}, {"member": "β-W", "r²SCAN": 3.05, "PBEsol": 2.81, "RPBE": 2.85, "optB86b-vdW": 2.75}, {"member": "Re", "r²SCAN": 1.63, "PBEsol": 1.68, "RPBE": 1.57, "optB86b-vdW": 1.62}, {"member": "Os", "r²SCAN": 3.2, "PBEsol": 3.23, "RPBE": 2.96, "optB86b-vdW": 3.07}, {"member": "Ir", "note": "Its own record lists a doubt.", "r²SCAN": 2.65, "PBEsol": 2.78, "RPBE": 2.45, "optB86b-vdW": 2.58}, {"member": "Pt"}, {"member": "Au", "note": "Its own record lists a doubt.", "r²SCAN": 1.02, "PBEsol": 1.28, "RPBE": 1.09, "optB86b-vdW": 1.22}]}, {"quantity": "the activation energy with equilibrium vacancies, in eV", "methods_and_checks": [{"for": ["Al", "Cu", "Zr", "Nb", "Mo", "Ru", "Rh", "Ag", "Hf", "Ta", "W", "β-W", "Re", "Os", "Ir", "Au"], "about": "Calculated in the DFT code at 0 K, at r²SCAN's structures, which began from a learned potential's search. The other methods are single points. In metals, solutes' activation energies by vacancies were on average 6% off the measured ones, and their differences 74%. That misses our mark for the differences."}, {"for": ["V", "Co", "fcc Co", "Ni", "Pd", "Pt"], "about": "The other methods are single points. In metals, solutes' activation energies by vacancies were on average 6% off the measured ones, and their differences 74%. That misses our mark for the differences."}], "members": [{"member": "Al", "r²SCAN": 2.35, "PBEsol": 2.17, "RPBE": 1.93, "optB86b-vdW": 1.96}, {"member": "V"}, {"member": "Co"}, {"member": "fcc Co"}, {"member": "Ni"}, {"member": "Cu", "r²SCAN": 1.85, "PBEsol": 1.94, "RPBE": 1.55, "optB86b-vdW": 1.77}, {"member": "Zr", "r²SCAN": 3.09, "PBEsol": 2.98, "RPBE": 2.88, "optB86b-vdW": 2.98}, {"member": "Nb", "r²SCAN": 3.23, "PBEsol": 3.31, "RPBE": 3.04, "optB86b-vdW": 3.24}, {"member": "Mo", "r²SCAN": 4.6, "PBEsol": 4.38, "RPBE": 4.11, "optB86b-vdW": 4.23}, {"member": "Ru", "r²SCAN": 5.01, "PBEsol": 5.29, "RPBE": 4.66, "optB86b-vdW": 5.04}, {"member": "Rh", "r²SCAN": 3.74, "PBEsol": 4.21, "RPBE": 3.46, "optB86b-vdW": 3.91}, {"member": "Pd"}, {"member": "Ag", "r²SCAN": 1.55, "PBEsol": 1.99, "RPBE": 1.4, "optB86b-vdW": 1.83}, {"member": "Hf", "r²SCAN": 3.43, "PBEsol": 3.33, "RPBE": 3.16, "optB86b-vdW": 3.3}, {"member": "Ta", "r²SCAN": 3.78, "PBEsol": 3.93, "RPBE": 3.51, "optB86b-vdW": 3.84}, {"member": "W", "r²SCAN": 5.62, "PBEsol": 5.33, "RPBE": 5.03, "optB86b-vdW": 5.17}, {"member": "β-W", "r²SCAN": 6.85, "PBEsol": 6.63, "RPBE": 6.35, "optB86b-vdW": 6.44}, {"member": "Re", "r²SCAN": 4.61, "PBEsol": 4.96, "RPBE": 4.48, "optB86b-vdW": 4.76}, {"member": "Os", "r²SCAN": 6.38, "PBEsol": 6.63, "RPBE": 5.96, "optB86b-vdW": 6.32}, {"member": "Ir", "note": "Its own record lists a doubt.", "r²SCAN": 4.42, "PBEsol": 4.79, "RPBE": 4.04, "optB86b-vdW": 4.46}, {"member": "Pt"}, {"member": "Au", "note": "Its own record lists a doubt.", "r²SCAN": 1.41, "PBEsol": 1.93, "RPBE": 1.34, "optB86b-vdW": 1.81}]}, {"quantity": "the binding energy of the lowest pair of the guest and a vacancy, positive where they attract, in eV", "methods_and_checks": [{"for": ["Al", "Cu", "Zr", "Nb", "Mo", "Ru", "Rh", "Ag", "Hf", "Ta", "W", "β-W", "Re", "Os", "Ir", "Au"], "about": "Calculated in the DFT code at 0 K, at r²SCAN's structures, which began from a learned potential's search. The other methods are single points. In metals, solutes' activation energies by vacancies were on average 6% off the measured ones, and their differences 74%. That misses our mark for the differences."}, {"for": ["V", "Co", "fcc Co", "Ni", "Pd", "Pt"], "about": "The other methods are single points. In metals, solutes' activation energies by vacancies were on average 6% off the measured ones, and their differences 74%. That misses our mark for the differences."}], "members": [{"member": "Al", "r²SCAN": 0.09, "PBEsol": 0.07, "RPBE": 0.06, "optB86b-vdW": 0.06}, {"member": "V"}, {"member": "Co"}, {"member": "fcc Co"}, {"member": "Ni"}, {"member": "Cu", "r²SCAN": 0.05, "PBEsol": 0.06, "RPBE": 0.05, "optB86b-vdW": 0.05}, {"member": "Zr", "r²SCAN": 0.02, "PBEsol": 0.01, "RPBE": 0.01, "optB86b-vdW": 0.01}, {"member": "Nb", "r²SCAN": 0.13, "PBEsol": 0.13, "RPBE": 0.13, "optB86b-vdW": 0.13}, {"member": "Mo", "r²SCAN": -0.06, "PBEsol": -0.06, "RPBE": -0.06, "optB86b-vdW": -0.05}, {"member": "Ru", "r²SCAN": 0.08, "PBEsol": 0.1, "RPBE": 0.1, "optB86b-vdW": 0.1}, {"member": "Rh", "r²SCAN": -0.05, "PBEsol": -0.03, "RPBE": -0.01, "optB86b-vdW": -0.03}, {"member": "Pd"}, {"member": "Ag", "r²SCAN": 0.01, "PBEsol": -0.03, "RPBE": 0.01, "optB86b-vdW": 0.0}, {"member": "Hf", "r²SCAN": 0.01, "PBEsol": 0.01, "RPBE": 0.01, "optB86b-vdW": 0.01}, {"member": "Ta", "r²SCAN": 0.18, "PBEsol": 0.16, "RPBE": 0.17, "optB86b-vdW": 0.15}, {"member": "W", "r²SCAN": -0.08, "PBEsol": -0.08, "RPBE": -0.08, "optB86b-vdW": -0.08}, {"member": "β-W", "r²SCAN": -0.03, "PBEsol": -0.06, "RPBE": -0.03, "optB86b-vdW": -0.08}, {"member": "Re", "r²SCAN": 0.27, "PBEsol": 0.22, "RPBE": 0.22, "optB86b-vdW": 0.19}, {"member": "Os", "r²SCAN": 0.09, "PBEsol": 0.08, "RPBE": 0.08, "optB86b-vdW": 0.05}, {"member": "Ir", "note": "Its own record lists a doubt.", "r²SCAN": -0.11, "PBEsol": -0.17, "RPBE": -0.1, "optB86b-vdW": -0.12}, {"member": "Pt"}, {"member": "Au", "note": "Its own record lists a doubt.", "r²SCAN": 0.04, "PBEsol": 0.01, "RPBE": 0.04, "optB86b-vdW": 0.02}]}]}